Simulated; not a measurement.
{"formula": "BaNi3Cu2", "space_group": "P6/mmm", "property": "relaxed structure and formation energy", "method": {"name": "r²SCAN", "program": "dft", "known_error": "On magnetic metals in our tests, it missed measured formation enthalpies by 0.08 eV per atom and volumes by 2% on average. Its competing phases and elements may have used any of our builds. Put on one zero, their energies agreed within 0.13 meV per atom in nine of ten, but about one magnetic run in fifty ended in another state."}, "notes": ["A learned potential took the relaxation's first steps, and DFT finished it. No distortion of lower symmetry was looked for, except any that an order of spins or orbitals brings, so the crystal may be unstable against one.", "The hull is built from a list of measured and predicted phases of these elements, in the same method. Most of those were relaxed by a learned potential and then loosely by DFT, which in a few left the potential's cell as it was.", "In our tests the cohesive energies of 22 transition metals missed by 0.4 eV per atom on average, and a compound carries its elements' errors in proportion.", "The states at the Fermi level are averaged over about 0.1 eV.", "The formation energy is relative to bcc Ba, ferromagnetic fcc Ni and fcc Cu.", "Our list of phases has no other structure of this formula, so none was compared."], "caution": "Some of these results are doubtful; see the notes after them.", "values": {"formation_energy_eV_per_atom": 0.077, "energy_above_hull_meV_per_atom": 93, "cohesive_energy_eV_per_atom": 3.89, "band_gap_eV": 0.0, "states_at_fermi_level_per_eV_per_atom": 0.74, "unenhanced_sommerfeld_coefficient_mJ_per_K2_per_mol_of_atoms": 1.75, "density_g_per_cm3": 7.96, "volume_Å3_per_atom": 15.32, "magnetic_order": "ferromagnetic", "kind_of_order_is_decided_in_this_method": false, "net_moment_μB_per_formula_unit": 0.64, "dimensions_of_bonding": 3, "is_polar": false, "nearest_neighbours_Å": {"Ni–Cu": 2.47, "Ba–Cu": 3.01}, "neighbours": {"Ba": "6 Cu at 3.01 Å, 12 Ni at 3.26 Å and 2 Ba at 3.91 Å", "Ni": "4 Cu at 2.47 Å, 4 Ni at 2.61 Å and 4 Ba at 3.26 Å [icosahedron]", "Cu": "6 Ni at 2.47 Å, 3 Ba at 3.01 Å and 3 Cu at 3.01 Å"}, "lowest_mixture_of_other_formulas": [{"formula": "Ni", "share_of_atoms": 0.5}, {"formula": "BaCu3", "space_group": "R-3m", "share_of_atoms": 0.333, "formation_energy_eV_per_atom": -0.028, "structure_is_from": "Alexandria"}, {"formula": "BaCu", "space_group": "P6_3/mmc", "share_of_atoms": 0.167, "formation_energy_eV_per_atom": -0.039, "structure_is_from": "the Materials Project"}], "energy_above_that_mixture_meV_per_atom": 93}, "structure": {"cell": {"a": 5.213, "c": 3.907}, "sites": [["Ba", "1a", 0, 0, 0], ["Ni", "3g", 0.5, 0, 0.5], ["Cu", "2c", "1/3", "2/3", 0]], "relaxed_in": "r²SCAN", "before_relaxation": {"source": "a calculated one from the Alexandria database", "space_group": "P6/mmm", "cell": {"a": 5.274, "c": 3.964}, "sites": [["Ba", "1a", 0, 0, 0], ["Ni", "3g", 0.5, 0, 0.5], ["Cu", "2c", "1/3", "2/3", 0]]}}, "notes_on_the_results": {"notes": ["The magnetic order is undecided, since the lowest states are too close to rank with confidence. DFT often gives a metal weak moments that the real one lacks, so this one's may not be real."]}, "run_times": {"relaxation_and_ground_state": ["The learned potential PET-OMat, first guess at the structure, which DFT may not use (6 atoms): 9 s on 4 vCPUs (AMD EPYC).", "r²SCAN single point, 8 runs: from 7 s (6 atoms, 640 k-points, light settings) to 24 s (6 atoms, 1,400 k-points, spin-polarised) on 4 vCPUs (AMD EPYC), summing to 2.4 min.", "r²SCAN single point, 4 runs (12 atoms, spin-polarised): from 20 s (700 k-points) to 46 s (320 k-points, light settings) on 16 vCPUs (AMD EPYC), summing to 2.2 min.", "r²SCAN relaxation (6 atoms, 490 k-points, spin-polarised, 5 steps): 19 s on 4 vCPUs (AMD EPYC).", "r²SCAN relaxation (12 atoms, 700 k-points, spin-polarised, 4 steps): 37 s on 16 vCPUs (AMD EPYC).", "r²SCAN single point with band energies (6 atoms, 1,400 k-points, bands at 213 k-points, spin-polarised): 16 s on 16 vCPUs (AMD EPYC).", "Together these used 60 vCPU-minutes."]}}